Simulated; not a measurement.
{"formula": "(VO)2F4·3H2O", "space_group": "C2/c", "property": "orbital make-up of the electronic states", "method": {"name": "r²SCAN+U+rVV10 (U = 1 eV on V), with Löwdin's projections of the states", "program": "our DFT code", "known_error": "In our tests on eleven compounds of Cr to Ni, VASP's U, which acts on other orbitals than our DFT code's, gave the d states 1 to 9 points more of the valence edge, in one made the lowest empty state another band's, and moved the d states' centre up by up to 0.4 eV and the anion's p down by up to 0.6 in the five where those were compared, while another choice of orbitals often changes a share by 10 to 60% of itself."}, "notes": ["Our DFT code projects the states on free atoms' orbitals, made orthogonal by Löwdin's method, and our own script averages over energy, so counts and shares are approximate.", "A shell's centre is the mean energy of the middle 80% of its filled states, over all its element's atoms, and its marks are the means around their 10% and 90% points. Its count includes its share of the bonds, so a formally empty shell has one too.", "What a shell has below the lowest energy that is counted, as in the 2s bands of N, O and F, is left out, so its count can be short.", "Energies are from the valence-band top, and states are counted down to −12 eV. A shell may have gaps between its marks, so its centre is a mean and needn't be a level. Weight in a distant band can pull a mark far out, and the centre too.", "The U lowers the filled states of the shell that it acts on and raises the empty ones, so these figures depend on its size.", "The shares of the highest filled and the lowest empty state are means over any states that are degenerate with them. Those within 0.3 eV can differ, since a flatter band nearby can outweigh that state.", "The rest of the states lies in shells that aren't named, such as most elements' outer s, or in no orbital, as between the atoms. Most metals' empty p shells aren't projected on, so their neighbours' counts and shares take in part of that weight.", "The remaining notes are on the crystal's structure and ground state.", "r²SCAN+U+rVV10 can choose the wrong magnetic order, or give one to a crystal that really has none.", "A U can give moments to a compound with one d electron that really has none, as it does the metal SrVO₃, and VO₂, whose ions really pair."], "caution": "The crystal's structure or ground state is in some doubt; see the notes after the results.", "structure": {"cell": {"a": 14.178, "b": 4.8, "c": 9.439, "beta": 103.13}, "sites": [["V", "8f", 0.1822, 0.1976, 0.1195], ["O", "4e", 0, 0.795, 0.25], ["O", "8f", 0.0956, 0.3474, 0.1704], ["O", "8f", 0.1031, 0.0642, 0.4743], ["H", "8f", 0.0433, 0.3326, 0.7141], ["H", "8f", 0.0633, -0.0187, 0.383], ["H", "8f", 0.1332, 0.2382, 0.4536], ["F", "8f", 0.1983, 0.4562, 0.9672], ["F", "8f", 0.2085, 0.1252, 0.7446]], "relaxed_in": "r²SCAN+U+rVV10 (U = 1 eV on V)", "starting_structure": "a measured one from the Crystallography Open Database"}, "values": {"filled_shells": {"V 3d": {"electrons_per_atom": 2.9, "centre_eV": -3.08, "lower_mark_eV": -6.1, "upper_mark_eV": 0.0}, "O 2p": {"electrons_per_atom": 4.8, "centre_eV": -4.04, "lower_mark_eV": -8.2, "upper_mark_eV": -2.3}, "H 1s": {"electrons_per_atom": 0.3, "centre_eV": -7.88, "lower_mark_eV": -8.7, "upper_mark_eV": -5.3}, "F 2p": {"electrons_per_atom": 5.6, "centre_eV": -4.77, "lower_mark_eV": -6.3, "upper_mark_eV": -3.2}}, "shares_within_0.3_eV_of_the_valence_band_top_percent": {"V 3d": 82, "F 2p": 12, "O 2p": 5, "the rest": 1}, "shares_within_0.3_eV_of_the_conduction_band_bottom_percent": {"V 3d": 69, "O 2p": 25, "F 2p": 3, "H 1s": 1, "the rest": 2}, "shares_of_the_highest_filled_state_percent": {"V 3d": 81, "F 2p": 12, "O 2p": 6, "the rest": 1}, "shares_of_the_lowest_empty_state_percent": {"V 3d": 70, "O 2p": 24, "F 2p": 2, "H 1s": 1, "the rest": 3}}, "ground_state": {"method": "r²SCAN+U+rVV10", "program": "our DFT code", "energy_above_hull_meV_per_atom": 0, "magnetic_order": "antiferromagnetic"}, "notes_on_the_results": {"notes": ["The remaining notes are on the crystal's structure and ground state.", "Its volume ends 6% smaller than in the measured structure from which it began. The calculation leaves out thermal and zero-point expansion.", "The electrons with a U may settle in several states, and this is the lowest that a search found in this cell."]}, "run_times": {"this_property": ["Our DFT code, r²SCAN+U+rVV10 single point with density of states (34 atoms, 108 k-points, 864-point k-mesh for the density of states, spin-polarised): 3.5 min on 16 vCPUs (AMD EPYC)."]}}